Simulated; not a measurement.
{"formula": "Sr2Mg5Zn12", "space_group": "R-3m", "property": "relaxed structure and formation energy", "method": {"name": "r²SCAN", "program": "dft", "known_error": "On alloys and other crystals with few anions or none in our tests, it missed measured formation enthalpies by 0.05 eV per atom and volumes by 1.5% on average. Its competing phases and elements may have used any of our builds. Put on one zero, their energies agreed within 0.13 meV per atom in nine of ten, but about one magnetic run in fifty ended in another state."}, "notes": ["A learned potential took the relaxation's first steps, and DFT finished it. No distortion of lower symmetry was looked for, except any that an order of spins or orbitals brings, so the crystal may be unstable against one.", "The hull is built from a list of measured and predicted phases of these elements, in the same method. Most of those were relaxed by a learned potential and then loosely by DFT, which in a few left the potential's cell as it was.", "The states at the Fermi level are averaged over about 0.1 eV.", "A label such as Mg1 counts that element's sites, in the structure's order.", "The formation energy is relative to fcc Sr (ferromagnetic in r²SCAN, unlike the real metal; the moments lower that metal by about 8 meV per Sr atom), hcp Mg and hcp Zn.", "Our list of phases has no other structure of this formula, so none was compared."], "structure": {"cell": {"a": 9.384, "c": 13.978}, "sites": [["Sr", "6c", 0, 0, 0.3445], ["Mg", "6c", 0, 0, 0.0994], ["Mg", "9d", 0.5, 0, 0.5], ["Zn", "18f", 0.2864, 0, 0], ["Zn", "18h", 0.1601, 0.8399, 0.4888]], "relaxed_in": "r²SCAN", "before_relaxation": {"source": "a calculated one from the Alexandria database", "space_group": "R-3m", "cell": {"a": 9.489, "c": 14.142}, "sites": [["Sr", "6c", 0, 0, 0.3438], ["Mg", "6c", 0, 0, 0.0997], ["Mg", "9d", 0.5, 0, 0.5], ["Zn", "18f", 0.2898, 0, 0], ["Zn", "18h", 0.1601, 0.8399, 0.4858]]}}, "values": {"formation_energy_eV_per_atom": -0.143, "energy_above_hull_meV_per_atom": 57, "cohesive_energy_eV_per_atom": 1.71, "band_gap_eV": 0.0, "states_at_fermi_level_per_eV_per_atom": 0.33, "unenhanced_sommerfeld_coefficient_mJ_per_K2_per_mol_of_atoms": 0.77, "density_g_per_cm3": 5.05, "volume_Å3_per_atom": 18.7, "magnetic_order": "none", "dimensions_of_bonding": 3, "is_polar": false, "nearest_neighbours_Å": {"Zn–Zn": 2.62, "Mg–Zn": 2.72, "Mg–Mg": 2.78, "Sr–Zn": 3.29}, "neighbours": {"Sr": "15 Zn at 3.29 to 3.66 Å and 4 Mg (1 at 3.43 and 3 at 3.68 Å)", "Mg1": "4 Mg (1 at 2.78 and 3 at 2.87 Å), 9 Zn (3 at 3.02 and 6 at 3.03 Å) and 1 Sr at 3.43 Å", "Mg2": "8 Zn (4 at 2.72 and 4 at 2.77 Å), 2 Mg at 2.87 Å and 2 Sr at 3.68 Å [icosahedron]", "Zn1": "6 Zn (2 at 2.69, 2 at 2.87 and 2 at 2.96 Å), 4 Mg (2 at 2.72 and 2 at 3.03 Å) and 2 Sr at 3.37 Å [distorted icosahedron]", "Zn2": "6 Zn (2 at 2.62, 2 at 2.87 and 2 at 2.96 Å), 3 Mg (2 at 2.77 and 1 at 3.02 Å) and 3 Sr (1 at 3.29, 1 at 3.49 and 1 at 3.66 Å) [distorted icosahedron]"}, "lowest_mixture_of_other_formulas": [{"formula": "SrMgZn5", "space_group": "Pnma", "share_of_atoms": 0.659, "formation_energy_eV_per_atom": -0.232, "structure_is_by_analogy": true}, {"formula": "MgZn2", "space_group": "P6_3/mmc", "share_of_atoms": 0.208, "formation_energy_eV_per_atom": -0.165, "structure_is_from": "the Materials Project"}, {"formula": "SrMg9Zn2", "space_group": "I4_1/amd", "share_of_atoms": 0.133, "formation_energy_eV_per_atom": -0.096, "structure_is_from": "Alexandria"}], "energy_above_that_mixture_meV_per_atom": 57}, "notes_on_the_results": {"notes": ["The relaxed crystal is itself among the listed phases, one from Alexandria.", "No lower state came from starting with parallel spins."]}, "run_times": {"relaxation_and_ground_state": ["The learned potential PET-MAD, first guess at the structure, which DFT may not use (19 atoms): 20 s on 4 vCPUs (AMD EPYC).", "r²SCAN single point, 2 runs (19 atoms): 15 s (108 k-points, light settings) and 21 s (32 k-points, spin-polarised) on 4 vCPUs (Intel Xeon).", "r²SCAN single point, 3 runs (19 atoms): from 6 s (108 k-points, spin-polarised, light settings) to 21 s (7×7×7 k-mesh) on 16 vCPUs, summing to 34 s.", "r²SCAN relaxation (19 atoms, 112 k-points, 4 steps): 14 s on 16 vCPUs (Intel Xeon).", "r²SCAN single point with band energies (19 atoms, 175 k-points, bands at 101 k-points): 18 s on 16 vCPUs (AMD EPYC).", "Together these used 21 vCPU-minutes."]}}